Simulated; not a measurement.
{"formula": "CaZr(SO4)3", "space_group": "R3c", "property": "Bader charges", "method": {"name": "r²SCAN, with Bader's analysis of the density", "program": "our DFT code", "known_error": "In our tests on over 100 crystals, our DFT code's and VASP's mean charges of an element differed by 0.01 e in the median, and by about 0.3 e at most, in perchlorates, where our DFT code's match a calculation with all the electrons."}, "notes": ["A Bader charge is not an oxidation state: in a salt it's usually smaller, and in an alloy it also counts how the atoms share the space.", "Our own script averages the atoms' charges, and gives any maximum of the density on a bond between two like atoms of a non-metal or metalloid to those atoms.", "The remaining notes are on the crystal's structure and ground state.", "The gap in r²SCAN is typically 20 to 30% too narrow, by our tests."], "values": {"mean_charges_e": {"Ca": 1.71, "Zr": 2.82, "S": 4.14, "O": -1.41}, "mean_basin_volumes_Å3": {"Ca": 12.1, "Zr": 10.3, "S": 3.5, "O": 17.1}}, "structure": {"cell": {"a": 8.993, "c": 23.618}, "sites": [["Ca", "6a", 0, 0, -0.0044], ["Zr", "6a", 0, 0, 0.2075], ["S", "18b", 0.0682, 0.3731, 0.2728], ["O", "18b", 0.0283, 0.2073, 0.5582], ["O", "18b", 0.0747, 0.2132, 0.2585], ["O", "18b", 0.0958, 0.4373, 0.6237], ["O", "18b", 0.1906, 0.4527, 0.3218]], "relaxed_in": "r²SCAN", "starting_structure": "a calculated one from the Materials Project"}, "ground_state": {"method": "r²SCAN", "program": "our DFT code", "energy_above_hull_meV_per_atom": 2, "magnetic_order": "none"}, "notes_on_the_results": {"notes": ["The basins leave out 14% of the cell, where the density is under 0.001 electrons per bohr³."]}, "run_times": {"this_property": ["Our DFT code, r²SCAN single point with Bader charges (34 atoms, 108 k-points): 23 s on 16 vCPUs (AMD EPYC)."]}}